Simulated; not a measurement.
{"formula": "LaCr2Si2C", "space_group": "P4/mmm", "property": "magnetic ground state among collinear orders", "method": {"name": "r²SCAN", "program": "dft", "known_error": "On metals of V to Ni other than oxides and halides in our tests, it told rightly whether a magnet has a net moment or is an antiferromagnet in 82 of 96, made strong magnets' net moments 14% too large on average, and gave moments to 13 of 22 that have no magnetic order."}, "notes": ["The moments are spins alone, and a site's is that within a sphere whose radius is about 0.4 of its atom's shortest bond.", "r²SCAN puts the magnetic metals Cr, Fe and Co too low in energy beside many of their compounds, so one that has been made can seem unstable, most of all where that element is among its competing phases.", "r²SCAN can give a metal moments that are too large, or that the real one lacks, and can choose the wrong order."], "caution": "Some of these results are doubtful; see the notes after them.", "structure": {"cell": {"a": 4.017, "c": 5.572}, "sites": [["La", "1a", 0, 0, 0], ["Cr", "2e", 0, 0.5, 0.5], ["Si", "2h", 0.5, 0.5, 0.2287], ["C", "1b", 0, 0, 0.5]], "relaxed_in": "r²SCAN", "starting_structure": "a calculated one from the Materials Project"}, "values": {"magnetic_order": "antiferromagnetic", "kind_of_order_is_decided_in_this_method": true, "net_moment_μB_per_formula_unit": 0.0, "site_moments_μB": {"Cr": [1.54, -1.54], "Si": [0.08, -0.08], "C": [0.28, -0.28]}, "list_of_orders": [{"order": "the ground state's order (spins opposed in none of the Cr–Cr pairs at 2.84 Å, none of the other Cr–Cr pairs at 4.02 Å and all of the Cr–Cr pairs at 5.57 Å)", "energy_meV_per_magnetic_atom": -10.4}, {"order": "spins opposed in none of the Cr–Cr pairs at 2.84 Å, none of the other Cr–Cr pairs at 4.02 Å and half of the Cr–Cr pairs at 5.57 Å", "energy_meV_per_magnetic_atom": -2.1}, {"order": "parallel spins", "energy_meV_per_magnetic_atom": 0}, {"order": "spins opposed in all of the Cr–Cr pairs at 2.84 Å, none of the other Cr–Cr pairs at 4.02 Å and none of the Cr–Cr pairs at 5.57 Å", "energy_meV_per_magnetic_atom": 153}]}, "ground_state": {"method": "r²SCAN", "program": "dft", "energy_above_hull_meV_per_atom": 26}, "notes_on_the_results": {"notes": ["By their coarse meshes of k-points, the list's energies can be several meV off.", "Spins are parallel out to 4.02 Å, and opposed in all of the Cr–Cr pairs at 5.57 Å and in none at 5.68 Å. The spins form alternating (001) layers, 5.6 Å apart.", "This is the lowest state found from 15 collinear starts. The list's distances and energies, per Cr, are from rougher runs with fewer k-points, on the structure relaxed from parallel spins. With the two compared states relaxed and with the full k-points, this state lies 11.0 meV per Cr below parallel spins. The list leaves out further states, from +114 up."]}}